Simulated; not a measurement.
{"material": "Cu(111) on SrF₂(111) (fluorite structure)", "family": "metal films on oxides and halides", "design": {"metal": "Cu(111)", "substrate": "SrF2(111)"}, "interface": "Cu(111) on SrF₂(111) (fluorite structure)", "metal_structure": "fcc", "model": "A clean film on a clean face, at 0 K. It is strained to a common cell with at least six of its atoms to a layer, and never to a smaller one or a multiple of that, even where the two lattices match, so it usually meets the face at many different sites. The work of adhesion is the work to part them, or twice the metal's surface energy if that is less. The contact angle follows from it by the Young–Dupré equation.", "method": "r²SCAN+rVV10 with PAW at 450 eV, in the DFT code. The learned potential PET-MAD searched for the face's reconstruction and the film's placing, and DFT relaxed the lowest that it found, with the ceramic's lower half held and the film's outer layers rigid. There is no dipole correction. Each material's crystal and surface energy, and an insulator's band edges, were calculated once beforehand, and aren't among this design's timed runs.", "check_against_measurements": {"summary": "The work of adhesion was compared with published wetting, mostly read at second hand (Harding 1970, Ogino 1973, Li 1992, Gladkikh 2015, and others). Nearly all is of liquid drops, whose works were divided by 0.78, the median ratio of the liquids' measured tensions to the calculated surface energies. On 46 pairs, changes were 0.73 J/m² off, against 0.84 for predicting none, but changes of substrate alone were no better than predicting none, and Fe, Co and Ni on silica came out about 1 J/m² too low. So the least change is supported only for a change of metal. A single contact angle, fitted to all pairs, does better, at 0.60. Pairs that reacted in the laboratory were left out, though some are allowed here, such as Ti on MgO. The angle was not scored, and the height and the barrier are unchecked. Three pairs that were found later, on Y₂O₃ and BaTiO₃, were missed by 0.4 to 0.6 J/m², and leave those figures nearly as they are. Only 16 of the listed crystals were compared, so the rest are unchecked, as are films of Sb, Bi and compounds.", "properties": {"work of adhesion": {"bar": "missed, with an error in a change of 0.73 J/m² where at most 0.45 was allowed, and 73% of signs right where 80% were needed", "least_change_taken_as_resolved": "0.8 J/m²"}}, "failed": {"a work of adhesion's change between two substrates": "an error in a change of 0.68 J/m², against a bar of 0.45 and 0.60 for predicting no change"}}, "work_of_adhesion_J_per_m2": 0.46, "work_to_part_J_per_m2": 0.46, "work_to_part_before_sides_relax_J_per_m2": 0.5, "work_to_part_by_PET_MAD_J_per_m2": 0.27, "given_back_as_sides_relax_J_per_m2": {"film": 0.03, "ceramic": 0.01}, "contact_angle_degrees": 139, "metal_surface_energy_J_per_m2": 1.85, "ceramic_surface_energy_mean_of_both_faces_J_per_m2": 0.53, "first_layer_above_highest_ceramic_atom_angstrom": 2.42, "first_layer_to_nearest_ceramic_atom": {"Cu–F": {"least_angstrom": 2.31, "mean_angstrom": 2.92, "film_atoms": 19, "film_atoms_near_the_least": 3, "near_means_within_angstrom": 0.35}, "Cu–Sr": {"least_angstrom": 3.39, "mean_angstrom": 3.63, "film_atoms": 19, "film_atoms_near_the_least": 14, "near_means_within_angstrom": 0.35}}, "in_the_top_angstrom_of_a_cell_of_the_bare_face": "1 F and 1 Sr", "area_angstrom2": 100.7, "film_principal_strains": [-0.0176, -0.0176], "angle_as_laid_between_film_shortest_in_plane_bond_and_face_shortest_repeat_degrees": 17.5, "k_mesh": [3, 3, 1], "electron_barrier_with_HSE06_edges_eV": 3.78, "ceramic_HSE06_gap_on_its_mesh_eV": 9.11, "barrier_range_over_the_middle_atoms_eV": 0.14, "barrier_definition": "The bulk's HSE06 conduction edge, lined up on the electrostatic potential at the slab's middle atoms, less the slab's r²SCAN+rVV10 Fermi level. The range is the span of those atoms' line-ups. That span is between single sites of a thin, relaxed slab, and isn't the mean's error. In 173 test designs the innermost atoms alone moved the mean by at most about 0.25 eV.", "bulk_HSE06_and_r2SCAN_edges_seconds_on_16_CPUs": 8, "structure_relaxed_by_PET_MAD": {"cell_angstrom": [[-10.188, 3.529, 0.0], [-8.151, -7.059, 0.0], [0.0, 0.0, 27.98]], "elements": ["F", "F", "F", "F", "F", "F", "F", "Sr", "Sr", "Sr", "Sr", "Sr", "Sr", "Sr", "F", "F", "F", "F", "F", "F", "F", "F", "F", "F", "F", "F", "F", "F", "Sr", "Sr", "Sr", "Sr", "Sr", "Sr", "Sr", "F", "F", "F", "F", "F", "F", "F", "F", "F", "F", "F", "F", "F", "F", "Sr", "Sr", "Sr", "Sr", "Sr", "Sr", "Sr", "F", "F", "F", "F", "F", "F", "F", "Cu", "Cu", "Cu", "Cu", "Cu", "Cu", "Cu", "Cu", "Cu", "Cu", "Cu", "Cu", "Cu", "Cu", "Cu", "Cu", "Cu", "Cu", "Cu", "Cu", "Cu", "Cu", "Cu", "Cu", "Cu", "Cu", "Cu", "Cu", "Cu", "Cu", "Cu", "Cu", "Cu", "Cu", "Cu", "Cu", "Cu", "Cu", "Cu", "Cu", "Cu", "Cu", "Cu", "Cu", "Cu", "Cu", "Cu", "Cu", "Cu", "Cu", "Cu", "Cu", "Cu", "Cu", "Cu", "Cu", "Cu", "Cu", "Cu", "Cu", "Cu", "Cu", "Cu", "Cu", "Cu", "Cu", "Cu", "Cu", "Cu", "Cu", "Cu", "Cu", "Cu", "Cu", "Cu", "Cu"], "positions_angstrom": [[-10.182, -1.177, 5.5], [-8.144, 2.352, 5.5], [-6.106, -1.177, 5.5], [-12.219, -4.706, 5.5], [-2.031, -1.177, 5.5], [-8.144, -4.706, 5.5], [-14.257, -1.177, 5.5], [-12.222, -2.353, 6.324], [-10.184, 1.176, 6.324], [-8.146, -2.353, 6.324], [-6.109, 1.176, 6.324], [-4.071, -2.353, 6.324], [-10.184, -5.882, 6.324], [-16.297, -2.353, 6.324], [-14.258, -3.529, 7.172], [-12.22, 0.001, 7.172], [-10.183, -3.529, 7.172], [-8.145, 0.001, 7.172], [-6.108, -3.529, 7.172], [-4.07, 0.001, 7.172], [-18.333, -3.529, 7.172], [-12.224, -2.354, 8.812], [-10.187, 1.176, 8.812], [-8.149, -2.354, 8.812], [-6.111, 1.176, 8.812], [-4.074, -2.354, 8.812], [-10.187, -5.883, 8.812], [-16.3, -2.354, 8.812], [-14.264, -3.529, 9.662], [-12.226, -0.0, 9.662], [-10.188, -3.529, 9.662], [-8.151, -0.0, 9.662], [-6.113, -3.529, 9.662], [-4.075, -0.0, 9.662], [0.0, 0.0, 9.662], [-10.185, -1.166, 10.544], [-8.144, 2.347, 10.543], [-6.12, -1.177, 10.545], [-12.217, -4.705, 10.538], [-2.042, -1.17, 10.538], [-8.151, -4.711, 10.537], [-14.262, -1.177, 10.536], [-14.253, -3.559, 12.187], [-12.211, 0.024, 12.187], [-10.171, -3.504, 12.187], [-8.148, 0.002, 12.22], [-6.138, -3.524, 12.187], [-4.103, -0.007, 12.192], [-10.173, 3.508, 12.186], [-10.206, -1.16, 13.021], [-8.133, 2.361, 13.022], [-6.117, -1.197, 13.026], [-12.2, -4.696, 13.01], [-2.059, -1.164, 13.012], [-8.152, -4.729, 13.01], [-14.263, -1.182, 12.994], [-12.236, -2.331, 13.817], [-10.172, 1.237, 13.927], [-8.206, -2.357, 13.927], [-6.072, 1.141, 13.928], [-4.094, -2.391, 13.849], [-10.186, -5.887, 13.782], [-16.273, -2.35, 13.83], [-18.341, 3.596, 16.311], [-12.332, 0.998, 16.325], [-20.696, 2.838, 16.364], [-16.507, 1.938, 16.37], [-14.694, 0.269, 16.216], [-23.053, 2.113, 16.254], [-18.856, 1.181, 16.091], [-17.05, -0.486, 16.321], [-15.235, -2.165, 16.247], [-23.6, -0.301, 16.32], [-21.234, 0.437, 16.276], [-19.408, -1.238, 16.315], [-17.592, -2.905, 16.279], [-25.97, -1.043, 16.365], [-21.769, -1.966, 16.315], [-11.806, 3.414, 16.301], [-20.173, 5.251, 16.098], [-15.992, 4.357, 16.089], [-14.157, 2.68, 16.286], [-18.792, 4.956, 18.346], [-12.768, 2.365, 18.362], [-21.119, 4.224, 18.357], [-16.937, 3.31, 18.348], [-15.114, 1.607, 18.367], [-13.301, -0.06, 18.338], [-19.29, 2.526, 18.345], [-17.496, 0.876, 18.356], [-15.652, -0.792, 18.335], [-24.031, 1.06, 18.344], [-21.675, 1.799, 18.37], [-19.831, 0.146, 18.314], [-18.018, -1.55, 18.363], [-16.192, -3.203, 18.37], [-22.193, -0.609, 18.362], [-20.377, -2.286, 18.38], [-10.397, 3.084, 18.31], [-24.557, -1.37, 18.352], [-14.607, 4.033, 18.317], [-9.008, 2.79, 20.424], [-13.19, 3.719, 20.424], [-11.367, 2.047, 20.424], [-17.373, 4.648, 20.424], [-15.55, 2.976, 20.424], [-13.726, 1.304, 20.424], [-19.732, 3.905, 20.424], [-17.909, 2.233, 20.424], [-16.086, 0.561, 20.424], [-14.263, -1.111, 20.424], [-22.091, 3.162, 20.424], [-20.268, 1.49, 20.424], [-18.445, -0.182, 20.424], [-16.622, -1.854, 20.424], [-22.628, 0.747, 20.424], [-20.804, -0.925, 20.424], [-18.981, -2.597, 20.424], [-24.987, 0.004, 20.424], [-23.164, -1.668, 20.424], [-18.338, 3.595, 22.48], [-12.332, 0.994, 22.48], [-20.697, 2.852, 22.48], [-16.515, 1.923, 22.48], [-14.692, 0.252, 22.48], [-23.057, 2.109, 22.48], [-18.874, 1.18, 22.48], [-17.051, -0.492, 22.48], [-15.228, -2.163, 22.48], [-23.593, -0.306, 22.48], [-21.234, 0.437, 22.48], [-19.41, -1.234, 22.48], [-17.587, -2.906, 22.48], [-25.952, -1.049, 22.48], [-21.77, -1.978, 22.48], [-11.796, 3.409, 22.48], [-20.161, 5.267, 22.48], [-15.978, 4.338, 22.48], [-14.155, 2.666, 22.48]]}, "structure_relaxed_by_DFT": {"cell_angstrom": [[-10.188, 3.529, 0.0], [-8.151, -7.059, 0.0], [0.0, 0.0, 27.98]], "elements": ["F", "F", "F", "F", "F", "F", "F", "Sr", "Sr", "Sr", "Sr", "Sr", "Sr", "Sr", "F", "F", "F", "F", "F", "F", "F", "F", "F", "F", "F", "F", "F", "F", "Sr", "Sr", "Sr", "Sr", "Sr", "Sr", "Sr", "F", "F", "F", "F", "F", "F", "F", "F", "F", "F", "F", "F", "F", "F", "Sr", "Sr", "Sr", "Sr", "Sr", "Sr", "Sr", "F", "F", "F", "F", "F", "F", "F", "Cu", "Cu", "Cu", "Cu", "Cu", "Cu", "Cu", "Cu", "Cu", "Cu", "Cu", "Cu", "Cu", "Cu", "Cu", "Cu", "Cu", "Cu", "Cu", "Cu", "Cu", "Cu", "Cu", "Cu", "Cu", "Cu", "Cu", "Cu", "Cu", "Cu", "Cu", "Cu", "Cu", "Cu", "Cu", "Cu", "Cu", "Cu", "Cu", "Cu", "Cu", "Cu", "Cu", "Cu", "Cu", "Cu", "Cu", "Cu", "Cu", "Cu", "Cu", "Cu", "Cu", "Cu", "Cu", "Cu", "Cu", "Cu", "Cu", "Cu", "Cu", "Cu", "Cu", "Cu", "Cu", "Cu", "Cu", "Cu", "Cu", "Cu", "Cu", "Cu", "Cu", "Cu", "Cu", "Cu"], "positions_angstrom": [[-10.182, -1.177, 5.5], [-8.144, 2.352, 5.5], [-6.106, -1.177, 5.5], [-12.219, -4.706, 5.5], [-2.031, -1.177, 5.5], [-8.144, -4.706, 5.5], [-14.257, -1.177, 5.5], [-12.222, -2.353, 6.324], [-10.184, 1.176, 6.324], [-8.146, -2.353, 6.324], [-6.109, 1.176, 6.324], [-4.071, -2.353, 6.324], [-10.184, -5.882, 6.324], [-16.297, -2.353, 6.324], [-14.258, -3.529, 7.172], [-12.22, 0.001, 7.172], [-10.183, -3.529, 7.172], [-8.145, 0.001, 7.172], [-6.108, -3.529, 7.172], [-4.07, 0.001, 7.172], [-18.333, -3.529, 7.172], [-12.224, -2.354, 8.812], [-10.187, 1.176, 8.812], [-8.149, -2.354, 8.812], [-6.111, 1.176, 8.812], [-4.074, -2.354, 8.812], [-10.187, -5.883, 8.812], [-16.3, -2.354, 8.812], [-14.264, -3.529, 9.662], [-12.226, 0.0, 9.662], [-10.188, -3.529, 9.662], [-8.151, 0.0, 9.662], [-6.113, -3.529, 9.662], [-4.075, 0.0, 9.662], [0.0, 0.0, 9.662], [-10.186, -1.17, 10.513], [-8.148, 2.347, 10.513], [-6.119, -1.177, 10.514], [-12.219, -4.706, 10.508], [-2.042, -1.173, 10.508], [-8.151, -4.711, 10.507], [-14.263, -1.178, 10.509], [-14.258, -3.561, 12.146], [-12.21, 0.018, 12.148], [-10.172, -3.511, 12.146], [-8.149, -0.0, 12.173], [-6.138, -3.52, 12.148], [-4.101, -0.004, 12.153], [-10.18, 3.508, 12.146], [-10.202, -1.165, 12.992], [-8.138, 2.357, 12.993], [-6.118, -1.194, 12.996], [-12.211, -4.703, 12.983], [-2.048, -1.17, 12.985], [-8.153, -4.719, 12.983], [-14.264, -1.184, 12.972], [-12.229, -2.345, 13.727], [-10.175, 1.216, 13.853], [-8.194, -2.356, 13.859], [-6.086, 1.146, 13.862], [-4.09, -2.38, 13.755], [-10.187, -5.886, 13.718], [-16.289, -2.355, 13.732], [-18.339, 3.595, 16.317], [-12.335, 0.995, 16.324], [-20.699, 2.841, 16.352], [-16.506, 1.93, 16.358], [-14.692, 0.26, 16.24], [-23.056, 2.111, 16.275], [-18.861, 1.18, 16.141], [-17.047, -0.492, 16.32], [-15.23, -2.163, 16.269], [-23.595, -0.299, 16.318], [-21.233, 0.436, 16.282], [-19.407, -1.238, 16.313], [-17.591, -2.906, 16.283], [-25.963, -1.042, 16.354], [-21.769, -1.969, 16.314], [-11.802, 3.411, 16.302], [-20.168, 5.255, 16.149], [-15.987, 4.35, 16.133], [-14.154, 2.675, 16.291], [-18.786, 4.955, 18.349], [-12.766, 2.361, 18.363], [-21.12, 4.221, 18.356], [-16.937, 3.304, 18.348], [-15.114, 1.607, 18.365], [-13.3, -0.06, 18.35], [-19.293, 2.527, 18.346], [-17.492, 0.873, 18.354], [-15.653, -0.796, 18.347], [-24.027, 1.057, 18.354], [-21.671, 1.797, 18.367], [-19.833, 0.138, 18.329], [-18.016, -1.55, 18.362], [-16.193, -3.207, 18.368], [-22.194, -0.611, 18.362], [-20.376, -2.288, 18.373], [-10.399, 3.088, 18.327], [-24.556, -1.368, 18.351], [-14.6, 4.032, 18.331], [-9.009, 2.79, 20.42], [-13.191, 3.718, 20.42], [-11.368, 2.047, 20.42], [-17.374, 4.647, 20.42], [-15.551, 2.975, 20.42], [-13.728, 1.304, 20.42], [-19.733, 3.904, 20.42], [-17.91, 2.232, 20.42], [-16.087, 0.561, 20.42], [-14.264, -1.111, 20.42], [-22.093, 3.161, 20.42], [-20.27, 1.489, 20.42], [-18.446, -0.182, 20.42], [-16.623, -1.854, 20.42], [-22.629, 0.746, 20.42], [-20.806, -0.925, 20.42], [-18.983, -2.597, 20.42], [-24.988, 0.003, 20.42], [-23.165, -1.668, 20.42], [-18.339, 3.595, 22.476], [-12.334, 0.994, 22.476], [-20.698, 2.852, 22.476], [-16.516, 1.923, 22.476], [-14.693, 0.251, 22.476], [-23.058, 2.109, 22.476], [-18.875, 1.18, 22.476], [-17.052, -0.492, 22.476], [-15.229, -2.164, 22.476], [-23.594, -0.306, 22.476], [-21.235, 0.437, 22.476], [-19.412, -1.235, 22.476], [-17.588, -2.907, 22.476], [-25.954, -1.049, 22.476], [-21.771, -1.978, 22.476], [-11.797, 3.409, 22.476], [-20.162, 5.266, 22.476], [-15.98, 4.338, 22.476], [-14.157, 2.666, 22.476]]}, "run_times": ["search of a film's placings with PET-MAD (139 atoms): 72 s on 16 vCPUs (AMD EPYC).", "r²SCAN+rVV10 relaxation of a slab, 5 runs (63 to 139 atoms): 31 to 705 s each on 16 vCPUs (AMD EPYC, Intel Xeon).", "r²SCAN+rVV10 levels of a slab (139 atoms): 216 s on 16 vCPUs (AMD EPYC)."]}